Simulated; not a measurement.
{"formula": "Ti5AuIn4", "space_group": "P4/mmm", "property": "orbital make-up of the electronic states", "method": {"name": "r²SCAN, with Löwdin's projections of the states", "program": "our DFT code", "known_error": "In our tests on 61 crystals, our DFT code and VASP agreed within 0.05 eV on a centre and 1 point on a share nine times in ten, but another choice of orbitals often changes a share by 10 to 60% of itself, and typically moves a centre by 0.1 eV, or by 0.3 for an early metal's d and 0.7 for a metal's p."}, "notes": ["Our DFT code projects the states on free atoms' orbitals, made orthogonal by Löwdin's method, and our own script averages over energy, so counts and shares are approximate.", "A shell's centre is the mean energy of the middle 80% of its filled states, over all its element's atoms, and its marks are the means around their 10% and 90% points. Its count includes its share of the bonds, so a formally empty shell has one too.", "Energies are from the Fermi level, and states are counted down to −12 eV, or −17 for Ti 3d, In 5s and In 5p. A shell may have gaps between its marks, so its centre is a mean and needn't be a level. Weight in a distant band can pull a mark far out, and the centre too.", "Densities of states are of both spins, and are converged to about 5%, except beside narrow peaks and in dips. Those at the Fermi level are averaged over about 0.1 eV, so beside a steep edge they take in its tail.", "The rest of the states lies in shells that aren't named, such as most elements' outer s, or in no orbital, as between the atoms. Most metals' empty p shells aren't projected on, so their neighbours' counts and shares take in part of that weight.", "These states are calculated without spin–orbit coupling, which would split Au 5d and In 5p.", "The remaining notes are on the crystal's structure and ground state.", "r²SCAN can give a metal moments that are too large, or that the real one lacks, and can choose the wrong order."], "caution": "The crystal's structure or ground state is in some doubt; see the notes after the results.", "values": {"filled_shells": {"Ti 3d": {"electrons_per_atom": 2.9, "centre_eV": -1.38, "lower_mark_eV": -4.3, "upper_mark_eV": -0.3}, "Au 5d": {"electrons_per_atom": 9.5, "centre_eV": -5.24, "lower_mark_eV": -6.3, "upper_mark_eV": -3.6}, "In 5s": {"electrons_per_atom": 1.1, "centre_eV": -6.33, "lower_mark_eV": -9.0, "upper_mark_eV": -2.8}, "In 5p": {"electrons_per_atom": 2.5, "centre_eV": -3.18, "lower_mark_eV": -7.3, "upper_mark_eV": -1.1}}, "states_at_the_fermi_level_per_eV_per_atom": 0.58, "mean_states_per_eV_per_atom_in_ranges_from_the_fermi_level": {"−1.5 to 0 eV": 0.77, "−0.3 to 0 eV": 0.7, "0 to 0.3 eV": 0.61, "0 to 1.5 eV": 0.97}, "shares_at_the_fermi_level_percent": {"Ti 3d": 83, "In 5p": 6, "Au 5d": 2, "In 5s": 1, "the rest": 8}, "states_at_the_fermi_level_per_eV_per_atom_of_its_element": {"Ti 3d": 0.96, "Au 5d": 0.11, "In 5s": 0.01, "In 5p": 0.094}}, "structure": {"cell": {"a": 2.975, "c": 21.036}, "sites": [["Ti", "1a", 0, 0, 0], ["Ti", "2g", 0, 0, 0.2034], ["Ti", "2g", 0, 0, 0.4091], ["Au", "1d", 0.5, 0.5, 0.5], ["In", "2h", 0.5, 0.5, 0.1018], ["In", "2h", 0.5, 0.5, 0.3054]], "relaxed_in": "r²SCAN", "starting_structure": "a calculated one from the Alexandria database"}, "ground_state": {"method": "r²SCAN", "program": "our DFT code", "energy_above_hull_meV_per_atom": 18, "magnetic_order": "antiferromagnetic", "kind_of_order_is_decided_in_this_method": false}, "notes_on_the_results": {"notes": ["Within 1.5 eV of the Fermi level the density of states, per eV and atom and averaged over about 0.1 eV, is highest (1.58) at the upper end of that range. Within 1.5 eV of the Fermi level it is lowest (0.56) at +0.05 eV.", "The remaining notes are on the crystal's structure and ground state.", "The magnetic order is undecided, since the lowest states are too close to rank with confidence."]}, "run_times": {"this_property": ["Our DFT code, r²SCAN single point with density of states (20 atoms, 432 k-points, 1,452-point k-mesh for the density of states, spin-polarised): 2.0 min on 16 vCPUs (AMD EPYC)."]}}